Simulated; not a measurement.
{"formula": "Y6Ru5Pt", "space_group": "Immm", "property": "relaxed structure and formation energy", "method": {"name": "r²SCAN", "program": "dft", "known_error": "On alloys and other crystals with few anions or none in our tests, it missed measured formation enthalpies by 0.05 eV per atom and volumes by 1.5% on average. Its competing phases and elements may have used any of our builds. Put on one zero, their energies agreed within 0.13 meV per atom in nine of ten, but about one magnetic run in fifty ended in another state."}, "notes": ["A learned potential took the relaxation's first steps, and DFT finished it. No distortion of lower symmetry was looked for, except any that an order of spins or orbitals brings, so the crystal may be unstable against one.", "The values with spin–orbit coupling rest on a further run, with no atom moved. All the others leave it out.", "The hull is built from a list of measured and predicted phases of these elements, in the same method. Most of those were relaxed by a learned potential and then loosely by DFT, which in a few left the potential's cell as it was.", "In our tests the cohesive energies of 22 transition metals missed by 0.4 eV per atom on average, and a compound carries its elements' errors in proportion.", "The states at the Fermi level are averaged over about 0.1 eV.", "A label such as Y1 counts that element's sites, in the structure's order.", "The formation energy is relative to hcp Y (ferromagnetic in r²SCAN, unlike the real metal; the moments lower that metal by about 40 meV per Y atom), hcp Ru and fcc Pt.", "Our list of phases has no other structure of this formula, so none was compared."], "values": {"formation_energy_eV_per_atom": -0.48, "energy_above_hull_meV_per_atom": 20, "cohesive_energy_eV_per_atom": 5.64, "band_gap_eV": 0.0, "states_at_fermi_level_per_eV_per_atom": 0.5, "unenhanced_sommerfeld_coefficient_mJ_per_K2_per_mol_of_atoms": 1.18, "density_g_per_cm3": 8.65, "volume_Å3_per_atom": 19.73, "magnetic_order": "none", "formation_energy_with_spin_orbit_eV_per_atom": -0.473, "band_gap_with_spin_orbit_eV": 0.0, "states_at_fermi_level_with_spin_orbit_per_eV_per_atom": 0.51, "dimensions_of_bonding": 3, "is_polar": false, "nearest_neighbours_Å": {"Y–Ru": 2.92, "Y–Pt": 2.97}, "neighbours": {"Y1": "6 Ru (2 at 2.92, 2 at 2.93 and 2 at 2.97 Å), 2 Pt at 2.97 Å and 6 Y (1 at 3.34, 4 at 3.42 and 1 at 3.47 Å)", "Y2": "7 Ru (1 at 2.92, 3 at 2.94 and 3 at 2.96 Å), 1 Pt at 2.98 Å and 6 Y (3 at 3.37, 2 at 3.42 and 1 at 3.44 Å)", "Ru1": "8 Y (4 at 2.93 and 4 at 2.96 Å), 4 Ru at 3.40 Å and 2 Pt at 3.41 Å", "Ru2": "8 Y (2 at 2.92 and 6 at 2.94 Å) and 6 Ru (2 at 3.40 and 4 at 3.41 Å)", "Ru3": "8 Y (2 at 2.92, 4 at 2.96 and 2 at 2.97 Å), 2 Pt at 3.40 Å and 4 Ru at 3.41 Å", "Pt": "8 Y (4 at 2.97 and 4 at 2.98 Å) and 6 Ru (4 at 3.40 and 2 at 3.41 Å)"}, "lowest_mixture_of_other_formulas": [{"formula": "Y3Ru2", "space_group": "I4/mmm", "share_of_atoms": 0.417, "formation_energy_eV_per_atom": -0.331, "structure_is_by_analogy": true}, {"formula": "Y2RuPt", "space_group": "P4/mmm", "share_of_atoms": 0.333, "formation_energy_eV_per_atom": -0.85, "structure_is_from": "Alexandria"}, {"formula": "YRu2", "space_group": "P6_3/mmc", "share_of_atoms": 0.25, "formation_energy_eV_per_atom": -0.314, "structure_is_from": "the Materials Project"}], "energy_above_that_mixture_meV_per_atom": 20}, "structure": {"cell": {"a": 4.818, "b": 6.811, "c": 14.432}, "sites": [["Y", "4g", 0, 0.2454, 0], ["Y", "8l", 0, 0.2524, 0.3315], ["Ru", "2b", 0, 0.5, 0.5], ["Ru", "4i", 0, 0, 0.166], ["Ru", "4j", 0.5, 0, 0.3333], ["Pt", "2c", 0.5, 0.5, 0]], "relaxed_in": "r²SCAN", "before_relaxation": {"source": "a guess, made by putting other elements into another crystal's structure, and relaxing or resizing it with learned potentials", "space_group": "Immm", "cell": {"a": 4.806, "b": 6.811, "c": 14.404}, "sites": [["Y", "4g", 0, 0.2443, 0], ["Y", "8l", 0, 0.2528, 0.3314], ["Ru", "2b", 0, 0.5, 0.5], ["Ru", "4i", 0, 0, 0.1664], ["Ru", "4j", 0.5, 0, 0.3339], ["Pt", "2c", 0.5, 0.5, 0]]}}, "notes_on_the_results": {"notes": ["The relaxed crystal is itself among the listed phases, one built by analogy with a form of Y₆Ir₅Pt.", "No lower state came from starting with parallel spins."]}, "run_times": {"relaxation_and_ground_state": ["The learned potential PET-MAD, first guess at the structure, which DFT may not use (12 atoms): 18 s on 4 vCPUs (AMD EPYC).", "r²SCAN single point, 4 runs (12 atoms): from 7 s (135 k-points, light settings) to 13 s (135 k-points, spin-polarised, light settings) on 4 vCPUs (AMD EPYC), summing to 41 s.", "r²SCAN single point (12 atoms, 432 k-points): 11 s on 16 vCPUs (Intel Xeon).", "r²SCAN relaxation (12 atoms, 160 k-points, 5 steps): 10 s on 16 vCPUs (Intel Xeon).", "r²SCAN single point with band energies (12 atoms, 192 k-points, bands at 175 k-points): 21 s on 16 vCPUs (Intel Xeon).", "r²SCAN single point with density of states (12 atoms, 72 k-points, 576-point k-mesh for the density of states): 11 s on 16 vCPUs (Intel Xeon).", "r²SCAN+SOC single point with density of states (12 atoms, 72 k-points, 576-point k-mesh for the density of states): 21 s on 16 vCPUs (Intel Xeon).", "Together these used 24 vCPU-minutes."]}}